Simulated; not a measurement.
{"formula": "Ba2HTeO6", "space_group": "P1", "property": "magnetic ground state among collinear orders", "method": {"name": "r²SCAN", "program": "dft", "known_error": "On insulators without a U in our tests, it told rightly whether a magnet has a net moment or is an antiferromagnet in 124 of 135, missed measured ordered moments by 0.4 μB on average, and gave an order to 9 of 22 that really have none."}, "notes": ["The moments are spins alone, and a site's is that within a sphere whose radius is about 0.4 of its atom's shortest bond.", "A label such as O4 counts that element's sites, in the structure's order.", "The values with spin–orbit coupling rest on a further run, with no atom moved and the spins started along c. All the others leave it out.", "Where the moments lie on non-metals, the gap in r²SCAN can be far narrower than a hybrid functional's."], "caution": "Some of these results are doubtful; see the notes after them.", "values": {"magnetic_order": "antiferromagnetic", "kind_of_order_is_decided_in_this_method": true, "net_moment_μB_per_formula_unit": 0.0, "site_moments_μB": {"O4": [0.46, -0.46], "O6": [0.43, -0.43]}, "with_spin_orbit": {"sizes_of_spin_moments_μB": {"O": {"from": 0.0, "to": 0.46}}}, "without_it_on_the_same_k_points": {"sizes_of_spin_moments_μB": {"O": {"from": 0.0, "to": 0.46}}}, "list_of_orders": [{"order": "the ground state's order (spins opposed in all of the O4–O6 pairs at 3.00 Å, none at 5.28 Å and none at 5.46 Å)", "energy_meV_per_magnetic_atom": -7.3}, {"order": "spins opposed in all of the O4–O6 pairs at 3.00 Å, all at 5.28 Å and none at 5.46 Å", "energy_meV_per_magnetic_atom": -7.2}, {"order": "spins opposed in all of the O4–O6 pairs at 3.00 Å, none at 5.28 Å and all at 5.46 Å", "energy_meV_per_magnetic_atom": -7.1}, {"order": "spins opposed in all of the O4–O6 pairs at 3.00 Å, all at 5.28 Å and all at 5.46 Å", "energy_meV_per_magnetic_atom": -7.0}, {"order": "parallel spins", "energy_meV_per_magnetic_atom": 0}]}, "structure": {"cell": {"a": 5.283, "b": 6, "c": 6.161, "alpha": 99.33, "beta": 112.47, "gamma": 114.76}, "sites": [["Ba", "1a", 0, 0, 0], ["Ba", "1a", 0.0141, 0.5616, 0.4461], ["H", "1a", 0.6858, 0.044, 0.4719], ["Te", "1a", 0.4912, 0.2756, 0.7136], ["O", "1a", 0.0384, 0.1051, 0.5118], ["O", "1a", 0.4445, 0.0167, 0.8615], ["O", "1a", 0.482, 0.0386, 0.4349], ["O", "1a", 0.5747, 0.5296, 1.0093], ["O", "1a", 0.5498, 0.5254, 0.5554], ["O", "1a", 0.9555, 0.4709, 0.945]], "relaxed_in": "r²SCAN", "starting_structure": "a calculated one from the Alexandria database"}, "ground_state": {"method": "r²SCAN", "program": "dft", "energy_above_hull_meV_per_atom": 90}, "notes_on_the_results": {"notes": ["By their coarse meshes of k-points, the list's energies can be several meV off.", "Spins are parallel out to 2.34 Å, and opposed in all of the O4–O6 pairs at 3.00 Å. The spins form (100) layers 1.6 to 2.6 Å apart, two up and two down.", "This is the lowest state found from 16 collinear starts. The list's distances and energies, per magnetic atom, are from rougher runs with fewer k-points, on the structure relaxed from parallel spins. With the full k-points, and relaxed only where that promised a gain, this state lies 7.3 meV per magnetic atom below parallel spins. The list leaves out further states, from +0.3 up. The atoms that count as magnetic here are 1/3 of the O."]}}